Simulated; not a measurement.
{"formula": "AuSn3Se2", "space_group": "I4/mmm", "property": "relaxed structure and formation energy", "method": {"name": "r²SCAN+rVV10", "program": "dft", "known_error": "On compounds with a large volume per atom in our tests, it missed measured formation enthalpies by 0.06 eV per atom and volumes by 1.7% on average. Its competing phases and elements may have used any of our builds. Put on one zero, their energies agreed within 0.13 meV per atom in nine of ten, but about one magnetic run in fifty ended in another state."}, "notes": ["A learned potential took the relaxation's first steps, and DFT finished it. No distortion of lower symmetry was looked for, except any that an order of spins or orbitals brings, so the crystal may be unstable against one.", "The values with spin–orbit coupling rest on a further run, with no atom moved. All the others leave it out.", "The hull is built from a list of measured and predicted phases of these elements, in the same method. Most of those were relaxed by a learned potential and then loosely by DFT, which in a few left the potential's cell as it was.", "In our tests the cohesive energies of 22 transition metals missed by 0.4 eV per atom on average, and a compound carries its elements' errors in proportion.", "The states at the Fermi level are averaged over about 0.1 eV.", "A label such as Sn1 counts that element's sites, in the structure's order.", "The formation energy is relative to fcc Au, grey Sn and trigonal Se.", "Our list of phases has no other structure of this formula, so none was compared."], "values": {"formation_energy_eV_per_atom": -0.32, "energy_above_hull_meV_per_atom": 44, "cohesive_energy_eV_per_atom": 3.59, "band_gap_eV": 0.0, "states_at_fermi_level_per_eV_per_atom": 0.27, "unenhanced_sommerfeld_coefficient_mJ_per_K2_per_mol_of_atoms": 0.65, "density_g_per_cm3": 7.97, "volume_Å3_per_atom": 24.7, "magnetic_order": "none", "formation_energy_with_spin_orbit_eV_per_atom": -0.313, "band_gap_with_spin_orbit_eV": 0.0, "states_at_fermi_level_with_spin_orbit_per_eV_per_atom": 0.28, "dimensions_of_bonding": 3, "is_polar": false, "nearest_neighbours_Å": {"Au–Sn": 2.79, "Sn–Se": 2.92}, "neighbours": {"Au": "6 Sn (2 at 2.79 and 4 at 2.91 Å) [octahedron]", "Sn1": "4 Au at 2.91 Å and 2 Se at 3.03 Å", "Sn2": "1 Au at 2.79 Å and 5 Se (4 at 2.92 and 1 at 2.93 Å)", "Se": "6 Sn (4 at 2.92, 1 at 2.93 and 1 at 3.03 Å) [SeSn₆ octahedron, angles 85 to 95°]"}, "lowest_mixture_of_other_formulas": [{"formula": "SnSe", "space_group": "Pnma", "share_of_atoms": 0.667, "formation_energy_eV_per_atom": -0.478, "structure_is_from": "the Materials Project"}, {"formula": "AuSn", "space_group": "P6_3/mmc", "share_of_atoms": 0.333, "formation_energy_eV_per_atom": -0.135, "structure_is_from": "the Materials Project"}], "energy_above_that_mixture_meV_per_atom": 44}, "structure": {"cell": {"a": 4.115, "c": 17.504}, "sites": [["Au", "2a", 0, 0, 0], ["Sn", "2b", 0, 0, 0.5], ["Sn", "4e", 0, 0, 0.1592], ["Se", "4e", 0, 0, 0.3268]], "relaxed_in": "r²SCAN+rVV10", "before_relaxation": {"source": "a calculated one from the Alexandria database", "space_group": "I4/mmm", "cell": {"a": 4.183, "c": 17.737}, "sites": [["Au", "2a", 0, 0, 0], ["Sn", "2b", 0, 0, 0.5], ["Sn", "4e", 0, 0, 0.1603], ["Se", "4e", 0, 0, 0.3276]]}}, "notes_on_the_results": {"notes": ["Through its 2 Se, Sn1 shares corners with 10 Sn (Sn–Se–Sn 85 to 180°). Through its 5 Se, Sn2 shares edges with 8 Sn, and corners with 9 Sn (Sn–Se–Sn 85 to 180°). That count leaves out Au.", "The relaxed crystal is itself among the listed phases, one from Alexandria.", "No moments survive from a start with parallel spins."]}, "run_times": {"relaxation_and_ground_state": ["The learned potential PET-MAD, first guess at the structure, which DFT may not use (6 atoms): 12 s on 4 vCPUs (AMD EPYC).", "r²SCAN+rVV10 single point, 4 runs (6 atoms): from 4 s (243 k-points, light settings) to 9 s (64 k-points, spin-polarised) on 4 vCPUs, summing to 25 s.", "r²SCAN+rVV10 relaxation (6 atoms, 243 k-points, 5 steps): 12 s on 4 vCPUs (Intel Xeon 6975P-C).", "r²SCAN+rVV10 single point with band energies (6 atoms, 400 k-points, bands at 157 k-points): 11 s on 4 vCPUs (Intel Xeon 6975P-C).", "r²SCAN+rVV10 single point with density of states (6 atoms, 147 k-points, 1,176-point k-mesh for the density of states): 13 s on 4 vCPUs (Intel Xeon Platinum 8488C).", "r²SCAN+rVV10+SOC single point with density of states (6 atoms, 147 k-points, 1,176-point k-mesh for the density of states): 3 s on one H100 GPU.", "Together these used 4.9 vCPU-minutes and 3 s of an H100."]}}